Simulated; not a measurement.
{"formula": "RaCa2(CO3)2F2", "space_group": "Cmcm", "property": "refractive index and optical absorption", "method": {"name": "r²SCAN by independent particles, moved to HSE06's gap, without excitons, local fields, phonons or spin–orbit coupling", "program": "dft", "known_error": "In our tests on 54 crystals with direct gaps over 1.2 eV, it missed the refractive index measured below the gap by 3% on average, while Abbe numbers were about a quarter too high, and absorption near the edge was often only half the measured."}, "notes": ["Local fields, which are strong in a molecule or a molecular ion, would lower the index most along its bonds, and can halve the birefringence, though they hardly changed a carbonate's.", "The onsets share the error of HSE06's gap. In our tests on 19 crystals other than halides to which it gave over 6 eV, HSE06 missed the measured gap, mostly an edge of absorption, by 0.65 eV on average, and was usually too narrow.", "The remaining notes are on the crystal's structure and ground state.", "Nearly all the compounds of Ra from which the hull is built are copies of like elements' compounds, so a missing competing phase is likelier than usual.", "The gap in r²SCAN is typically 20 to 30% too narrow, by our tests."], "structure": {"cell": {"a": 12.633, "b": 5.903, "c": 9.495}, "sites": [["Ra", "4c", 0, 0.005, 0.25], ["Ca", "8e", 0.3533, 0, 0], ["C", "8g", 0.245, 0.6554, 0.25], ["O", "8g", 0.1433, 0.6268, 0.25], ["O", "16h", 0.2051, 0.1643, 0.1324], ["F", "8f", 0, 0.2691, 0.4952]], "relaxed_in": "r²SCAN", "starting_structure": "a guess, made by putting other elements into another crystal's structure, with its cell estimated from like compounds, by learned potentials and a fit to DFT's volumes"}, "values": {"refractive_index_at_long_wavelengths": 1.61, "electronic_permittivity": 2.6, "refractive_index_at_589_nm": 1.62, "refractive_index_at_589_nm_by_polarisation": {"along a": 1.67, "along b": 1.54, "along c": 1.66}, "birefringence_at_long_wavelengths": 0.118, "birefringence_at_589_nm": 0.124, "abbe_number": 74, "onset_of_direct_absorption_at_1_per_μm_eV": 7.39, "onset_above_band_gap_eV": 0.55, "onset_of_direct_absorption_at_10_per_μm_eV": 8.47, "direct_absorption_at_589_nm_per_μm": 0, "efficiency_of_an_ideal_solar_cell_0.5_μm_thick_by_direct_absorption_percent": 0.0}, "ground_state": {"method": "r²SCAN", "program": "dft", "energy_above_hull_meV_per_atom": 0, "magnetic_order": "none"}, "notes_on_the_results": {"notes": ["Every transition is moved up by 1.36 eV, which makes the least direct gap 6.90 eV, as in HSE06. The band gap in HSE06 is 6.83 eV, and without phonons nothing is absorbed between the two.", "The transition across r²SCAN's least direct gap, at Γ, is forbidden or nearly so: its Kane energy 2|p|²/m is under 0.01 eV. The first transition at that point whose mean Kane energy is 1 eV or more lies 1.63 eV higher.", "Direct absorption that is under 1 per μm, but can still matter in a thick piece, begins at the least direct gap of 6.90 eV.", "Some polarisation reaches 1 per μm at 7.14 eV, and at 8.06 eV all of them do, a spread of 0.92 eV. By axis, it is first reached at 8.06 eV along a, 7.86 eV along b and 7.14 eV along c. In between, the strongest absorption falls back to 0.92 per μm, at 7.86 eV.", "Up to 14 eV, the mean ε₂, smoothed by 0.1 eV, has peaks of 4.4 at 9.1 eV and 2.9 at 12.4 eV."]}, "run_times": {"this_property": ["HSE06 single point with band energies (26 atoms, 24 k-points, bands at 3 k-points): 38 s on 32 vCPUs (Intel Xeon).", "r²SCAN single point with independent-particle optics, 2 runs (26 atoms, 75 k-points): 67 s (1 k-point for the optics, 83 empty bands) and 21 min (112 empty bands, k·p interpolation between the k-points) on 4 vCPUs (Intel Xeon).", "Together these used 1.8 vCPU-hours."]}}